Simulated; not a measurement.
{"formula": "NiS2", "space_group": "P2_1/c", "property": "optical response and colour of a metal", "method": {"name": "r²SCAN+rVV10", "program": "dft", "known_error": "In our tests on 21 metals, its reflectance near 633 nm missed the measured one by 4 percentage points in the median, but by 19 to 28 in copper, TiN and AuAl₂, and in an earlier test by 38 in VN."}, "notes": ["The spectrum is that of independent particles, without local fields or spin–orbit coupling. The free electrons' damping isn't calculated, but taken as 0.1 eV. The transitions between bands are smeared by 0.1 eV, and their lifetimes, which would smooth peaks and dips, are left out.", "A reflectance is a flat surface's at normal incidence, and the colour is that of its mirror reflection in daylight. They and ε are means over polarisations. The film is free-standing and has that mean ε, and the sunlight is AM1.5G. The sphere is far smaller than the wavelength, and a value for a range is a mean over photon energy. The dip is the lowest clear local minimum from 390 to 750 nm, and its place is only rough.", "Local fields would change ε most for light polarised perpendicular to its layers."], "caution": "Some of these results are doubtful; see the notes after them.", "values": {"unscreened_plasma_energy_of_free_electrons_eV": null, "polarisation_of_plasmon_and_onset": "none, as they are those of the mean ε", "lowest_plasmon_eV": null, "interband_onset_eV": 0.77, "reflectance_percent": {"450 nm": 34, "550 nm": 35, "633 nm": 36, "650 nm": 36}, "permittivity_at_633_nm": {"ε1": 10, "ε2": 11}, "dip_in_reflectance": {"wavelength_nm": 470, "reflectance_percent": 33}, "interband_ε2": {"0.5 eV": 0.05, "0.75 eV": 0.82, "1 eV": 5.5, "1.25 eV": 12, "1.5 eV": 18, "2 eV": 11, "3 eV": 12, "5 eV": 7.1}, "colour_CIELAB": {"L*": 66, "a*": 0, "b*": 2, "C*": 2}, "sunlight_absorbed_by_an_opaque_piece_percent": 61, "daylight_through_a_10_nm_film_percent": 37, "width_of_hyperbolic_range_eV": 0.0, "absorption_of_a_small_sphere_in_water_um2_per_um3": {"400 to 700 nm": 11, "700 to 1350 nm": 3.7}, "mean_interband_ε2_from_800_to_2500_nm": 7.3}, "structure": {"cell": {"a": 3.913, "b": 5.227, "c": 5.32, "beta": 114.83}, "sites": [["Ni", "2a", 0, 0, 0], ["S", "4e", 0.1593, 0.1171, 0.6713]], "relaxed_in": "r²SCAN+rVV10", "starting_structure": "a calculated one from the Alexandria database"}, "ground_state": {"method": "r²SCAN+rVV10", "program": "dft", "energy_above_hull_meV_per_atom": 109, "magnetic_order": "none"}, "notes_on_the_results": {"notes": ["In this method it is a semimetal, whose few free carriers depend on how the Fermi level is smeared. Their plasma energy comes out about 0.2 eV, which is too rough to count as a value, and the plasmon gets none either.", "Up to 8 eV, the mean ε₂ of the transitions between bands has local peaks of 18 at 1.5 eV, 13 at 3.2 eV and 7.1 at 5.0 eV. It first reaches 1 at 0.77 eV.", "At 633 nm, by axis, ε is 2.9 + 4.0i nearly perpendicular to the bc plane, 11 + 15i along b and 17 + 13i at 5° from c. Depending on the polarisation, the reflectance runs from 20 to 44%, a contrast of 24 points.", "The absorption of a small sphere of it in water has no strong, clear peak between 0.5 and 5 eV, but rises to 42 μm² per μm³ by 5 eV. The sphere's plasmon needs ε₁ near −3.5 and a small ε₂.", "From 3.37 eV to 4.34 eV, ε₁ is negative for one polarisation and positive for another, and that is the widest of several such stretches. But to count as hyperbolic it has to be larger in size than ε₂ in both, and no such range is 0.05 eV wide. Within that stretch it comes nearest at 3.60 eV, where ε is −2.7 + 12i at 4° from c and 3.6 + 2.3i nearly perpendicular to the bc plane.", "The remaining notes are on the crystal's structure and ground state.", "The crystal lies 109 meV per atom above another structure of this formula, a measured one (COD 9008392) in space group Pa-3.", "The ground state's bands, in r²SCAN+rVV10, touch or overlap only slightly, and that functional can close a real gap."]}, "run_times": {"this_property": ["r²SCAN+rVV10 single point with independent-particle optics (6 atoms, 350 k-points, 175-point k-mesh for the optics, 71 bands, k·p interpolation between the k-points): 53 s on 4 vCPUs (AMD EPYC)."]}}